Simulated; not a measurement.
{"formula": "BaSrRu2Ge2", "space_group": "P4mm", "property": "plasma frequency and Fermi velocity", "method": {"name": "r²SCAN", "program": "The DFT code and BoltzTraP2 26.3.1", "known_error": "In our tests on 28 metals, its plasma frequencies missed the measured ones by 13% in the median and were mostly too high, most of all in the magnets Fe and FeSn, at 1.7 and 2.6 times the measured."}, "notes": ["BoltzTraP2 interpolated the bands from 147 irreducible k-points. The sums over the Fermi surface are at 300 K, without spin–orbit coupling. The plasma frequency is Drude's, unscreened. All electrons are taken to have one mean free path λ, which isn't calculated. Correlations that make electrons heavier are left out."], "values": {"plasma_frequency_eV": 1.37, "rms_fermi_velocity_1e5_m_per_s": 2.17, "resistivity_times_mean_free_path_1e-16_ohm_m2": 59.8, "lowest_plasma_frequency_eV": 1.3, "highest_plasma_frequency_eV": 1.5, "resistivity_times_mean_free_path_along_best_axis_1e-16_ohm_m2": 50.7, "resistivity_times_mean_free_path_along_worst_axis_1e-16_ohm_m2": 65.7}, "structure": {"cell": {"a": 4.404, "c": 7.751}, "sites": [["Ba", "1a", 0, 0, 0], ["Sr", "1b", 0.5, 0.5, 0.394], ["Ru", "2c", 0.5, 0, 0.6826], ["Ge", "1a", 0, 0, 0.5362], ["Ge", "1b", 0.5, 0.5, 0.8321]], "relaxed_in": "r²SCAN", "starting_structure": "a calculated one from the Open Quantum Materials Database"}, "ground_state": {"method": "r²SCAN", "program": "dft", "energy_above_hull_meV_per_atom": 10, "magnetic_order": "none"}, "notes_on_the_results": {"notes": ["The plasma frequency is 1.30 eV in the ab plane and 1.50 along c, with a root mean square of 1.37. On their own k-mesh, these sums have 0.38 states per eV and atom at the Fermi level.", "The resistivity times λ is 65.7 × 10⁻¹⁶ Ω m² in the ab plane and 50.7 along c, with a harmonic mean of 59.8."]}, "run_times": {"this_property": ["r²SCAN single point with band energies, 2 runs (6 atoms, 294 k-points): 18 s (bands at 60 k-points) and 23 s (bands at 147 k-points) on 4 vCPUs (AMD EPYC).", "r²SCAN single point with band energies (6 atoms, 294 k-points, bands at 320 k-points): 12 s on 16 vCPUs (AMD EPYC).", "BoltzTraP2, band interpolation and Boltzmann transport, 2 runs (6 atoms, 6 bands): 2 s (60 irreducible k-points) and 2 s (147 irreducible k-points) on 4 vCPUs (AMD EPYC).", "Together these used 6.2 vCPU-minutes."]}}